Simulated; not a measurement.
{"material": "amorphous Ti₉₁Si₉ oxide", "nominal_atomic_percent": {"O": 66.67, "Si": 3.0, "Ti": 30.33}, "how_its_cells_were_made": "The learned potential PET-MAD-S 1.6 cooled 6 melts of about 99 atoms (starting temperature 2600 to 3100 K) at 58 to 69 K/ps, with its pressure corrected to DFT's, to 45% of their starting temperature, and then to 300 K in a few ps. VASP, in r²SCAN+rVV10 without spin, then relaxed each glass's atoms and volume at 0 K. Springs kept the hot anions from pairing. So fast a quench leaves more disorder than a real glass has, and the composition may really crystallise or unmix.", "cell": "Number 6 of 6. One cell's values scatter about the glass's.", "atoms_in_the_cell": {"O": 66, "Si": 3, "Ti": 30}, "structure": {"method": "A learned potential's quench, last relaxed in r²SCAN+rVV10 by our DFT code.", "cubic_cell_side_angstrom": 10.572, "positions_angstrom": {"O": [[3.16, 10.45, 2.98], [3.64, 5.27, 2.42], [6.76, 1.53, 8.69], [5.65, 5.01, 5.82], [3.98, 1.66, 9.71], [9.23, 5.03, 5.19], [5.75, 3.69, 3.52], [10.31, 4.49, 8.56], [7.62, 5.24, 2.25], [8.02, 10.45, 5.37], [6.02, 9.82, 7.02], [1.11, 1.6, 2.48], [2.02, 1.32, 7.86], [3.31, 3.56, 4.55], [7.81, 7.29, 4.27], [6.9, 6.3, 9.26], [10.51, 5.8, 0.09], [3.47, 2.63, 1.97], [5.26, 6.64, 3.44], [3.17, 5.96, 5.22], [10.12, 6.45, 2.7], [8.58, 9.47, 8.0], [5.82, 3.91, 8.53], [0.88, 9.19, 4.18], [9.82, 3.54, 1.74], [2.5, 3.67, 8.83], [8.71, 7.36, 10.4], [6.56, 7.45, 6.73], [7.37, 8.45, 1.87], [5.88, 6.69, 0.9], [5.96, 8.76, 9.25], [8.08, 2.55, 3.08], [9.56, 6.81, 7.88], [5.87, 9.1, 4.35], [9.39, 8.36, 5.67], [4.85, 1.21, 3.98], [0.93, 3.61, 6.3], [1.74, 7.7, 1.11], [3.79, 8.35, 6.06], [9.04, 2.55, 7.12], [1.28, 8.24, 6.79], [10.24, 1.75, 4.86], [2.83, 7.84, 3.33], [1.52, 10.17, 0.92], [1.9, 4.49, 0.75], [4.68, 6.44, 8.16], [0.83, 6.39, 5.12], [4.67, 8.86, 1.71], [2.21, 1.24, 5.12], [1.94, 6.38, 8.74], [1.07, 4.29, 3.41], [3.42, 8.92, 8.7], [8.26, 4.26, 10.29], [3.7, 6.83, 0.0], [1.33, 1.92, 10.32], [6.65, 2.41, 5.82], [9.33, 0.17, 3.26], [7.94, 4.74, 7.51], [7.67, 9.96, 10.49], [0.05, 10.55, 6.63], [9.85, 8.97, 1.68], [6.5, 2.58, 0.78], [9.69, 1.0, 0.99], [0.47, 8.5, 9.48], [4.5, 4.22, 0.14], [6.75, 0.38, 2.51]], "Si": [[3.38, 4.1, 1.36], [2.49, 2.08, 9.18], [0.77, 1.01, 0.95]], "Ti": [[6.92, 6.83, 2.74], [0.32, 4.96, 1.9], [2.33, 7.91, 9.64], [5.54, 2.61, 9.84], [7.01, 8.04, 0.02], [8.37, 10.2, 1.63], [1.31, 4.89, 9.46], [7.22, 8.85, 5.56], [7.23, 2.87, 7.42], [7.89, 3.67, 1.41], [3.97, 7.21, 1.92], [3.05, 1.69, 3.53], [9.82, 10.17, 5.03], [1.83, 4.66, 5.01], [7.09, 10.17, 8.58], [8.83, 5.71, 9.35], [1.02, 1.55, 6.36], [10.47, 7.77, 0.56], [4.61, 4.98, 4.31], [2.22, 7.77, 5.29], [6.28, 5.78, 7.29], [6.48, 2.16, 4.0], [5.14, 5.82, 9.89], [5.21, 10.09, 3.04], [1.78, 9.23, 2.58], [9.71, 4.18, 6.81], [10.22, 8.44, 7.6], [9.88, 1.93, 3.13], [9.64, 6.63, 4.52], [4.81, 8.42, 7.53]]}}, "density": {"method": "The volume that VASP's r²SCAN+rVV10 gave after the learned potential's quench.", "known_error": "It was 4% from the measured density (root mean square) in 45 oxide glasses and dense films.", "g_per_cm3": 3.62}, "thermal_conductivity": {"method": "Calculated by the harmonic theory of Allen and Feldman, in r²SCAN+rVV10 without spin, by our plane-wave PAW DFT code. That relaxed the cell's atoms again at its volume, to 0.003 eV/Å, and found its force constants by perturbation theory, at 500 eV and Γ. They were interpolated to 4×4×4 wavevectors, with the long-ranged forces of the Born charges. A mode's diffusivity sums its couplings to the others by the heat flux, and we gave that sum's delta function a Gaussian's standard deviation of 1.3 meV, which is four spacings of the lower half of the modes. The modes have Bose–Einstein statistics, and the structure is frozen at every temperature. Anharmonicity, the long free paths of sound waves, any electrons' heat and a film's interfaces are left out.", "known_error": "It usually reads low, and it failed its check on films. For about 55 bulk oxide glasses at room temperature, it gave a median 0.8 of the measured value, and 0.65 to 1.1 for eight in ten. About a quarter of those were measured as diffusivities, which we multiplied by our own heat capacities. For 19 oxide and nitride films the median was 0.8 too, but that range was 0.5 to 1.6, and it predicted the changes between one laboratory's films no better than assuming none. In–Zn and In–Ga–Zn oxides read 0.45 to 0.75, and no oxide of Hf or Zr could be checked. Other temperatures are nearly unchecked, and the cold values can be much lower still, as Si₃N₄'s was at 100 K.", "at_300_k_w_per_m_k": 1.1, "along_x_y_and_z_at_300_k_w_per_m_k": [1.22, 0.954, 1.11], "by_temperature_w_per_m_k": {"100 K": 0.492, "150 K": 0.722, "200 K": 0.889, "250 K": 1.01, "300 K": 1.1, "400 K": 1.21, "500 K": 1.27, "600 K": 1.31}}, "dielectric_response": {"method": "Perturbation theory in r²SCAN+rVV10 by our DFT code, on a shifted 2×2×2 mesh, with the ions' part from the harmonic modes at Γ. One soft mode can dominate that part in a cell.", "known_error": "These weren't themselves checked against measurements. In 356 oxide cells both constants were a median 2% above those of a method in VASP, whose static constant erred by about 25% against measured oxides. That one was 1.6 to 1.8 times too high for five of nine films with much La or Zr, and only 0.4 to 0.6 of the four highest measured constants, those of Nb₂O₅, SrTa₂O₆, LaLuO₃ and a bismuth borate.", "electronic_dielectric_constant": 4.99, "static_dielectric_constant": 25.4, "mean_born_charges_e": {"O": -2.51, "Si": 4.06, "Ti": 5.12}}, "run_times": ["r²SCAN+rVV10 relaxation, perturbation theory with a field and Allen–Feldman sums in our DFT code (99 atoms): 436 s on 16 vCPUs (AMD EPYC)."]}